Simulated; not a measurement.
{"formula": "FePt2Cu", "space_group": "I4/mmm", "property": "orbital make-up of the electronic states", "method": {"name": "r²SCAN, with Löwdin's projections of the states", "program": "our DFT code", "known_error": "In our tests on 61 crystals, our DFT code and VASP agreed within 0.05 eV on a centre and 1 point on a share nine times in ten, but another choice of orbitals often changes a share by 10 to 60% of itself, and typically moves a centre by 0.1 eV, or by 0.3 for an early metal's d and 0.7 for a metal's p."}, "notes": ["Our DFT code projects the states on free atoms' orbitals, made orthogonal by Löwdin's method, and our own script averages over energy, so counts and shares are approximate.", "A shell's centre is the mean energy of the middle 80% of its filled states, over all its element's atoms, and its marks are the means around their 10% and 90% points. Its count includes its share of the bonds, so a formally empty shell has one too.", "Energies are from the Fermi level, and states are counted down to −12 eV. A shell may have gaps between its marks, so its centre is a mean and needn't be a level. Weight in a distant band can pull a mark far out, and the centre too.", "Densities of states are of both spins, and are converged to about 5%, except beside narrow peaks and in dips. Those at the Fermi level are averaged over about 0.1 eV, so beside a steep edge they take in its tail.", "The rest of the states lies in shells that aren't named, such as most elements' outer s, or in no orbital, as between the atoms. Most metals' empty p shells aren't projected on, so their neighbours' counts and shares take in part of that weight.", "These states are calculated without spin–orbit coupling, which would split Pt 5d.", "The remaining notes are on the crystal's structure and ground state.", "r²SCAN can give a metal moments that are too large, or that the real one lacks, and can choose the wrong order."], "values": {"filled_shells": {"Fe 3d": {"electrons_per_atom": 6.4, "centre_eV": -3.84, "lower_mark_eV": -5.8, "upper_mark_eV": -1.2}, "Pt 5d": {"electrons_per_atom": 9.1, "centre_eV": -3.59, "lower_mark_eV": -5.9, "upper_mark_eV": -1.2}, "Cu 3d": {"electrons_per_atom": 9.7, "centre_eV": -2.6, "lower_mark_eV": -4.6, "upper_mark_eV": -1.2}}, "states_at_the_fermi_level_per_eV_per_atom": 0.4, "mean_states_per_eV_per_atom_in_ranges_from_the_fermi_level": {"−1.5 to 0 eV": 0.96, "−0.3 to 0 eV": 0.4, "0 to 0.3 eV": 0.38, "0 to 1.5 eV": 0.72}, "shares_at_the_fermi_level_percent": {"Fe 3d": 34, "Pt 5d": 32, "Cu 3d": 9, "the rest": 25}, "states_at_the_fermi_level_per_eV_per_atom_of_its_element": {"Fe 3d": 0.55, "Pt 5d": 0.26, "Cu 3d": 0.14}}, "structure": {"cell": {"a": 3.933, "c": 7.08}, "sites": [["Fe", "2a", 0, 0, 0], ["Pt", "4d", 0, 0.5, 0.25], ["Cu", "2b", 0, 0, 0.5]], "relaxed_in": "r²SCAN", "starting_structure": "a calculated one from the Open Quantum Materials Database"}, "ground_state": {"method": "r²SCAN", "program": "our DFT code", "energy_above_hull_meV_per_atom": 0, "magnetic_order": "ferromagnetic"}, "notes_on_the_results": {"notes": ["Within 1.5 eV of the Fermi level the density of states, per eV and atom and averaged over about 0.1 eV, is highest (1.82) at −1.00 eV. Within 1.5 eV of the Fermi level it is lowest (0.28) at +0.45 eV."]}, "run_times": {"this_property": ["Our DFT code, r²SCAN single point with density of states (4 atoms, 10×10×10 k-mesh, 19×19×19 k-mesh for the density of states, spin-polarised): 19 s on 16 vCPUs (AMD EPYC)."]}}